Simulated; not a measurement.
{"material": "amorphous InGaZnO₄", "defect": "Ca in place of Zn", "method": "These results are calculated by density functional theory, in the hybrid HSE06 unless a key names another functional. The film is modelled by 6 periodic cells, with no surface, which were chosen from 8 for a low energy and a wide gap. First the learned potential PET-MAD-S 1.6 quenched them from the melt at about 60 K/ps, with springs to keep hot anions from pairing. r²SCAN then aged each by keeping whichever of over 100 local disturbances lowered it, and r²SCAN+rVV10 relaxed it to zero stress. Plain r²SCAN then relaxed its atoms once more. Each site is a random Zn atom of a cell. The film only relaxes about the defect, and isn't melted or annealed with it, so an impurity that was there during growth may be bonded otherwise. Our plane-wave PAW DFT code relaxed each charge at fixed volume and spin, first in r²SCAN (500 eV) from distorted starts and from the neighbouring charges' structures, and then in HSE06 (450 eV) from the best of those, at the k-point (¼, ¼, ¼), with Γ too for the band edges. Spin–orbit coupling and zero-point motion are left out. Charged cells have Kumagai and Oba's correction, and vertical levels that of Gake et al., both in our own code, with the film's dielectric constants from perturbation theory in r²SCAN, at Γ in one to three of its cells.", "known_error": "In our tests, mostly on vacancies, H and main-group guests in oxides and nitrides, a site's thermodynamic level in HSE06 moved by 0.05 eV in VASP at the same structures (root mean square), by 0.2 in a cell four times as large, and by 0.2 with 60% more starts, which moved a mean of six sites by 0.1. Most hardly moved, and a few by 1 eV or more. Those starts moved HSE06's vertical levels by 0.4 eV, and formation energies in both HSE06 and r²SCAN by 0.2, apart from two sites in Si₃N₄. Where we compared them, HSE06's gaps of such cells lay from about 1.5 eV under measured ones (SiO₂ and AlN) to about 1 over (Nb₂O₅), so whether a level near an edge is in a real film's gap isn't settled.", "check_against_measurements": "In HSE06, eleven vertical levels in amorphous oxides were 0.9 eV from measured absorption, photoemission and detrapping energies (root mean square), which misses our bar of 0.6, though an absorption also has the attraction that these leave out. The error in a change was 1.2 eV, against 2.1 for predicting none. HSE06's thermodynamic levels in two silicate glasses failed against redox potentials in melts: under 80% of pairs were in order, and changes were worse than predicting none. A melt compensates each charge and these cells don't, and the errors follow the defect's charge, by about 1 eV for each unit.", "definitions": "A level is the Fermi level at which two relaxed charges are equal in energy, whatever barrier lies between them. A vertical level keeps the atoms of its first charge, and has no attraction between electron and hole. Each method's edges are its own highest filled and lowest empty levels of the same cell with nothing added. They can be tail states, and they and the film's own traps can lie on the miscoordinated atoms that a fast quench leaves. U is the level at which a charge gains an electron less that at which it loses one. It is given only at sites where every carrier is on or beside the defect, and the spin on the Ca changes in both steps with no bond between anions made or broken, so its mean needn't be the difference of the mean levels. A carrier counts as spread if under about half of it lies in a sphere of 15 atoms' volume. So small a cell can't hold a shallow, hydrogen-like state. A state with no unpaired electron is spin-restricted. Each method has its own state of each charge, which is the lowest that it found, except that one with a spread carrier has to be 0.7 eV lower to count, and one with a carrier trapped elsewhere 0.5 eV. Charges that weren't tried can be lower, as the film itself can trap further carriers. A bond is any contact within 0.45 Å of the covalent radii's sum that no third atom bridges at over 80°. Formation energies have the Fermi level at the method's own valence edge, and exchange atoms with fcc Ca and hcp Zn. They leave out what the glass itself gained, where undoing the defect shows a gain. If the Ca held all the change, its formal valence would be the charge plus 2. An atom's spin or share is that in its Voronoi cell.", "charges_tried": ["+1", "0", "−1"], "site": "4 of 6", "place_angstrom": [1.98, 9.57, 5.04], "bonds_of_the_Zn_that_was_there_in_r2scan": "O at 1.93, O at 1.93, O at 1.97, O at 2.03 Å", "the_host_cells_atoms_by_number_of_bonds_in_r2scan": {"Ga": {"4": 9, "5": 5, "6": 1}, "In": {"5": 5, "6": 10}, "O": {"3": 24, "4": 36}, "Zn": {"4": 11, "5": 4}}, "structure_before_relaxing_made_from_the_r2scan_host": {"lattice_angstrom": [[10.903, -0.011, -0.027], [-0.012, 10.698, -0.102], [-0.027, -0.1, 10.955]], "positions_angstrom": {"Ga1": [5.69, 5.49, 4.15], "Ga2": [9.83, 1.01, 4.79], "Ga3": [9.52, 4.23, 11.1], "Ga4": [4.11, -0.54, 3.29], "Ga5": [3.78, 9.61, 0.17], "Ga6": [2.34, 6.7, 9.95], "Ga7": [9.78, 8.36, 5.24], "Ga8": [8.16, 7.44, -0.08], "Ga9": [10.02, 4.22, 5.88], "Ga10": [1.46, 1.82, 6.13], "Ga11": [1.55, 4.39, 7.52], "Ga12": [-0.01, 6.71, 0.47], "Ga13": [7.14, 2.9, 5.71], "Ga14": [5.01, 8.21, 5.47], "Ga15": [5.27, 1.11, 8.09], "In16": [8.59, 1.51, 8.51], "In17": [2.72, 9.09, 8.07], "In18": [6.26, 4.55, 12.26], "In19": [7.21, 10.22, 10.59], "In20": [3.75, 6.66, 1.92], "In21": [1.58, 0.93, 1.96], "In22": [7.14, 10.53, 5.3], "In23": [9.68, 1.56, 0.81], "In24": [7.26, 4.57, 8.95], "In25": [11.16, 9.44, 10.3], "In26": [0.88, 8.36, 2.6], "In27": [9.12, 5.59, 3.28], "In28": [4.13, 5.8, 7.1], "In29": [4.2, 4.17, -1.23], "In30": [3.87, 2.98, 3.33], "O31": [9.85, 7.59, 10.16], "O32": [3.21, 2.49, 10.66], "O33": [10.76, 5.06, 7.33], "O34": [8.02, 0.63, 1.49], "O35": [9.54, 3.87, 1.92], "O36": [7.96, 1.67, 4.49], "O37": [6.08, 3.6, 10.45], "O38": [9.01, 0.54, 6.68], "O39": [3.69, 0.23, 8.37], "O40": [5.23, 7.38, 3.78], "O41": [9.3, 10.7, 9.89], "O42": [10.69, 9.85, 1.39], "O43": [1.63, 2.57, 7.81], "O44": [3.7, 7.79, 6.78], "O45": [4.45, 4.93, 2.85], "O46": [3.91, 9.66, 4.97], "O47": [2.21, 10.51, 0.02], "O48": [7.72, 8.63, 1.25], "O49": [5.56, 3.63, 4.93], "O50": [2.52, 4.99, 6.0], "O51": [9.61, 8.48, 7.1], "O52": [2.04, 9.99, 3.12], "O53": [8.32, 4.37, 5.25], "O54": [5.74, 2.71, 2.07], "O55": [2.07, 6.73, 3.03], "O56": [0.3, 5.04, -0.19], "O57": [-0.04, 4.95, 4.36], "O58": [3.71, 8.11, 9.82], "O59": [3.05, 5.4, 11.16], "O60": [10.59, 1.43, 3.07], "O61": [8.25, 6.23, 7.98], "O62": [0.65, 8.06, 4.85], "O63": [8.11, 5.48, 10.88], "O64": [6.79, 0.59, 8.94], "O65": [1.24, 7.59, 8.7], "O66": [5.65, 6.68, 0.85], "O67": [0.68, 2.01, 0.3], "O68": [3.73, 1.06, 2.41], "O69": [1.96, 3.17, 2.44], "O70": [5.79, 6.15, 5.9], "O71": [6.55, 8.85, 6.33], "O72": [7.79, 3.18, 7.49], "O73": [5.41, 5.67, 8.77], "O74": [10.7, 2.55, 5.58], "O75": [2.7, 5.26, 8.66], "O76": [1.02, 10.36, 8.58], "O77": [4.71, 2.93, 8.02], "O78": [8.9, 2.84, 10.13], "O79": [7.13, 5.43, 2.98], "O80": [0.73, 0.15, 5.84], "O81": [7.06, 8.27, 9.62], "O82": [9.15, 9.87, 4.26], "O83": [2.93, 2.13, 5.09], "O84": [6.08, 10.27, 3.39], "O85": [8.66, 7.05, 4.75], "O86": [10.09, 7.01, 2.05], "O87": [5.94, 1.32, 6.31], "O88": [4.17, 8.82, 1.79], "O89": [1.47, 7.77, 0.44], "O90": [5.23, 10.69, 0.02], "Zn91": [7.69, 8.19, 7.76], "Zn92": [10.29, 6.86, 8.16], "Zn93": [1.55, 6.1, 4.72], "Zn94": [0.2, 3.35, 3.21], "Zn95": [1.78, 3.77, 0.58], "Zn96": [10.51, 10.23, 7.29], "Zn97": [5.43, 7.18, 9.97], "Zn98": [4.33, 2.7, 6.2], "Zn99": [8.96, 9.74, 2.29], "Zn100": [7.74, 6.07, 6.13], "Zn101": [6.83, 1.35, 2.84], "Zn102": [2.18, 1.23, 9.48], "Zn103": [4.72, 1.74, 0.7], "Zn104": [6.16, 8.3, 2.34], "Ca105": [1.98, 9.57, 5.04]}}, "gap_in_hse06_ev": 2.78, "gap_in_r2scan_ev": 1.63, "levels": [{"charges": "+1/0", "above_valence_edge_in_hse06_ev": 0.83, "below_conduction_edge_in_hse06_ev": 1.95, "above_valence_edge_in_r2scan_ev": 0.12, "notes_on_hse06": ["Here the spin changes on the atoms beside the Ca, and hardly on the Ca itself."]}, {"charges": "0/−1", "above_valence_edge_in_hse06_ev": null, "below_conduction_edge_in_hse06_ev": null, "notes_on_hse06": ["Here there is no value, as a carrier is spread over the cell at charge −1."]}], "vertical_levels": [{"from_charge": "+1", "to_charge": "0", "above_valence_edge_in_hse06_ev": 2.52, "below_conduction_edge_in_hse06_ev": 0.27}], "states_in_hse06": [{"charge": "+1", "unpaired_electrons": 1, "carriers": "on or beside the defect", "lowest_of_the_charges_tried_at_fermi_levels": "below 0.83 eV", "formation_energy_in_r2scan_ev": -3.17, "correction_included_in_hse06_ev": 0.17, "bonds_of_the_added_Ca": "O at 2.16, O at 2.19, O at 2.27, O at 2.29, O at 2.45, O at 2.54 Å", "atoms_with_most_spin": [{"atom": "O46", "spin": 0.5, "from_the_added_atom_angstrom": 2.5, "bonds": "Ga at 1.90, Ga at 1.96, Ca at 2.54 Å"}, {"atom": "O84", "spin": 0.49, "from_the_added_atom_angstrom": 4.5, "bonds": "Ga at 2.02, Zn at 2.17, In at 2.19 Å"}], "other_minima": [{"uncorrected_energy_over_this_in_hse06_ev": 0.23, "unpaired_electrons": 1}, {"uncorrected_energy_over_this_in_hse06_ev": 0.37, "unpaired_electrons": 1}], "unpaired_electrons_tried_in_either_method": [1], "starts": {"HSE06": 3, "r²SCAN": 18}, "largest_force_ev_per_angstrom": 0.026, "relaxed_positions_of_atoms_that_moved_over_0.15_angstrom": {"Ga2": [9.63, 1.05, 4.86], "Ga4": [4.03, -0.54, 3.13], "Ga7": [9.45, 8.38, 5.18], "Ga9": [10.14, 4.03, 5.85], "Ga10": [1.62, 1.55, 6.2], "Ga14": [5.3, 8.09, 5.45], "In17": [2.61, 9.32, 8.0], "In21": [1.41, 0.59, 2.06], "In22": [6.92, 10.57, 5.25], "In23": [9.61, 1.57, 0.67], "In26": [0.75, 8.2, 2.6], "In28": [4.1, 5.98, 7.11], "O33": [10.87, 5.0, 7.24], "O35": [9.41, 3.73, 1.88], "O39": [3.74, 0.29, 8.52], "O44": [3.74, 7.97, 6.63], "O46": [4.52, 9.77, 4.81], "O50": [2.74, 4.81, 5.97], "O52": [2.13, 9.76, 3.14], "O53": [8.41, 4.28, 5.33], "O55": [2.27, 6.89, 3.33], "O57": [-0.06, 4.71, 4.29], "O60": [10.59, 1.26, 3.27], "O62": [0.2, 8.14, 4.58], "O67": [0.65, 2.09, 0.81], "O68": [3.51, 1.1, 2.39], "O69": [1.98, 3.76, 2.69], "O71": [6.73, 8.84, 6.33], "O74": [10.82, 2.3, 5.73], "O76": [0.9, 10.5, 8.77], "O79": [7.15, 5.23, 2.99], "O80": [1.5, -0.29, 6.36], "O82": [8.85, 9.94, 4.29], "O84": [6.01, 10.35, 3.27], "O85": [8.45, 6.98, 4.68], "O86": [10.11, 6.79, 1.95], "Zn92": [10.36, 6.82, 8.02], "Zn93": [1.85, 5.21, 4.14], "Zn94": [0.13, 3.14, 2.98], "Zn96": [10.65, 10.14, 7.23], "Zn98": [4.17, 2.99, 6.24], "Zn101": [6.9, 1.56, 2.82], "Zn103": [4.56, 1.74, 0.7], "Zn104": [6.17, 8.2, 2.22], "Ca105": [2.24, 8.65, 5.03]}}, {"charge": "0", "unpaired_electrons": 0, "lowest_of_the_charges_tried_at_fermi_levels": "above 0.83 eV", "formation_energy_in_r2scan_ev": -3.05, "bonds_of_the_added_Ca": "O at 2.19, O at 2.19, O at 2.25, O at 2.32, O at 2.35, O at 2.48 Å", "other_minima": [{"uncorrected_energy_over_this_in_hse06_ev": 0.25, "unpaired_electrons": 0}], "unpaired_electrons_tried_in_either_method": [0], "starts": {"HSE06": 2, "r²SCAN": 10}, "largest_force_ev_per_angstrom": 0.026, "relaxed_positions_of_atoms_that_moved_over_0.15_angstrom": {"Ga2": [9.58, 1.02, 4.88], "Ga7": [9.42, 8.4, 5.17], "Ga9": [10.13, 4.04, 5.85], "Ga10": [1.58, 1.55, 6.19], "Ga14": [5.21, 8.09, 5.46], "In17": [2.63, 9.29, 8.0], "In21": [1.44, 0.59, 2.09], "In22": [6.68, 10.53, 5.07], "In23": [9.7, 1.49, 0.55], "In26": [0.75, 8.21, 2.62], "O35": [9.42, 3.77, 1.9], "O38": [9.2, 0.5, 6.71], "O39": [3.75, 0.27, 8.51], "O40": [5.36, 7.35, 3.72], "O46": [4.37, 9.69, 4.89], "O50": [2.7, 4.79, 5.98], "O52": [2.15, 9.74, 3.12], "O53": [8.38, 4.27, 5.34], "O55": [2.26, 6.89, 3.34], "O57": [-0.07, 4.72, 4.29], "O60": [10.61, 1.22, 3.32], "O62": [0.17, 8.19, 4.59], "O67": [0.67, 2.11, 0.87], "O68": [3.53, 1.09, 2.43], "O69": [1.98, 3.75, 2.72], "O74": [10.8, 2.32, 5.73], "O76": [0.93, 10.47, 8.78], "O78": [9.04, 2.8, 10.02], "O79": [7.16, 5.21, 3.0], "O80": [1.48, -0.28, 6.37], "O82": [8.78, 9.93, 4.28], "O84": [6.06, 10.4, 3.06], "O85": [8.46, 6.97, 4.68], "O86": [10.11, 6.81, 1.97], "Zn93": [1.84, 5.2, 4.14], "Zn94": [0.11, 3.1, 2.98], "Zn95": [1.83, 3.84, 0.73], "Zn96": [10.66, 10.11, 7.25], "Zn98": [4.17, 2.94, 6.25], "Zn101": [6.9, 1.5, 2.72], "Zn103": [4.55, 1.71, 0.73], "Ca105": [2.25, 8.69, 5.05]}}, {"charge": "−1", "unpaired_electrons": 1, "carriers": "some spread over the cell", "bonds_of_the_added_Ca": "O at 2.18, O at 2.19, O at 2.25, O at 2.32, O at 2.35, O at 2.47 Å", "atoms_with_most_spin": [{"atom": "In17", "spin": 0.03, "from_the_added_atom_angstrom": 3.0, "bonds": "O at 2.05, O at 2.19, O at 2.22, O at 2.23, O at 2.35, O at 2.36 Å"}], "other_minima": [{"uncorrected_energy_over_this_in_hse06_ev": 0.26, "unpaired_electrons": 1}], "unpaired_electrons_tried_in_either_method": [1], "starts": {"HSE06": 3, "r²SCAN": 17}, "largest_force_ev_per_angstrom": 0.022, "relaxed_positions_of_atoms_that_moved_over_0.15_angstrom": {"Ga2": [9.59, 1.02, 4.88], "Ga7": [9.42, 8.41, 5.18], "Ga9": [10.12, 4.04, 5.86], "Ga10": [1.58, 1.55, 6.19], "Ga14": [5.22, 8.1, 5.46], "In17": [2.63, 9.3, 8.0], "In21": [1.44, 0.59, 2.09], "In22": [6.69, 10.53, 5.07], "In23": [9.72, 1.45, 0.51], "In26": [0.75, 8.21, 2.62], "O38": [9.19, 0.48, 6.7], "O39": [3.75, 0.28, 8.51], "O46": [4.37, 9.69, 4.89], "O50": [2.71, 4.78, 5.99], "O52": [2.15, 9.74, 3.13], "O55": [2.26, 6.89, 3.35], "O57": [-0.06, 4.71, 4.3], "O60": [10.63, 1.22, 3.34], "O62": [0.18, 8.2, 4.59], "O67": [0.67, 2.12, 0.88], "O68": [3.53, 1.09, 2.42], "O69": [1.98, 3.75, 2.72], "O74": [10.79, 2.32, 5.75], "O76": [0.93, 10.5, 8.79], "O78": [9.04, 2.79, 10.03], "O79": [7.15, 5.22, 3.0], "O80": [1.49, -0.28, 6.37], "O82": [8.78, 9.93, 4.27], "O84": [6.06, 10.4, 3.06], "O85": [8.46, 6.97, 4.69], "O86": [10.11, 6.81, 1.99], "Zn93": [1.84, 5.2, 4.15], "Zn94": [0.1, 3.1, 2.98], "Zn95": [1.83, 3.84, 0.74], "Zn96": [10.66, 10.11, 7.25], "Zn98": [4.15, 2.98, 6.24], "Zn101": [6.91, 1.5, 2.72], "Zn103": [4.57, 1.72, 0.73], "Ca105": [2.25, 8.69, 5.05]}}]}